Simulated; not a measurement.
{"formula": "CaAs2", "space_group": "Pnma", "property": "orbital make-up of the electronic states", "method": {"name": "r²SCAN, with Löwdin's projections of the states", "program": "our DFT code", "known_error": "In our tests on 61 crystals, our DFT code and VASP agreed within 0.05 eV on a centre and 1 point on a share nine times in ten, but another choice of orbitals often changes a share by 10 to 60% of itself, and typically moves a centre by 0.1 eV, or by 0.3 for an early metal's d and 0.7 for a metal's p."}, "notes": ["Our DFT code projects the states on free atoms' orbitals, made orthogonal by Löwdin's method, and our own script averages over energy, so counts and shares are approximate.", "A shell's centre is the mean energy of the middle 80% of its filled states, over all its element's atoms, and its marks are the means around their 10% and 90% points. Its count includes its share of the bonds, so a formally empty shell has one too.", "Energies are from the Fermi level, and states are counted down to −17 eV. A shell may have gaps between its marks, so its centre is a mean and needn't be a level. Weight in a distant band can pull a mark far out, and the centre too.", "Densities of states are of both spins, and are converged to about 5%, except beside narrow peaks and in dips. Those at the Fermi level are averaged over about 0.1 eV, so beside a steep edge they take in its tail.", "The rest of the states lies in shells that aren't named, such as most elements' outer s, or in no orbital, as between the atoms. Most metals' empty p shells aren't projected on, so their neighbours' counts and shares take in part of that weight.", "The empty d shell of Ca is projected on for the shares, and not for the counts.", "The d shell of Ca is wide enough to take in part of the neighbours' states, so its weight at the Fermi level can be too high."], "caution": "The crystal's structure or ground state is in some doubt; see the notes after the results.", "values": {"filled_shells": {"As 4s": {"electrons_per_atom": 1.8, "centre_eV": -11.31, "lower_mark_eV": -13.8, "upper_mark_eV": -6.5}, "As 4p": {"electrons_per_atom": 3.8, "centre_eV": -3.49, "lower_mark_eV": -7.3, "upper_mark_eV": -1.3}}, "states_at_the_fermi_level_per_eV_per_atom": 0.072, "mean_states_per_eV_per_atom_in_ranges_from_the_fermi_level": {"−1.5 to 0 eV": 0.23, "−0.3 to 0 eV": 0.083, "0 to 0.3 eV": 0.14, "0 to 1.5 eV": 0.44}, "shares_at_the_fermi_level_percent": {"As 4p": 62, "Ca 3d": 23, "As 4s": 10, "the rest": 5}, "states_at_the_fermi_level_per_eV_per_atom_of_its_element": {"Ca 3d": 0.048, "As 4s": 0.011, "As 4p": 0.067}}, "structure": {"cell": {"a": 6.981, "b": 3.752, "c": 10.6}, "sites": [["Ca", "4c", 0.194, 0.25, 0.1219], ["As", "4c", 0.1407, 0.25, 0.4124], ["As", "4c", 0.1571, 0.25, 0.8293]], "relaxed_in": "r²SCAN", "starting_structure": "a calculated one from the Alexandria database"}, "ground_state": {"method": "r²SCAN", "program": "our DFT code", "energy_above_hull_meV_per_atom": 21, "magnetic_order": "none"}, "notes_on_the_results": {"notes": ["Within 1.5 eV of the Fermi level the density of states, per eV and atom and averaged over about 0.1 eV, is highest (0.72) at +0.95 eV. Within 1.5 eV of the Fermi level it is lowest (0.056) at −0.05 eV.", "The remaining notes are on the crystal's structure and ground state.", "The ground state's bands, in r²SCAN, touch or overlap only slightly, and that functional can close a real gap."]}, "run_times": {"this_property": ["Our DFT code, r²SCAN single point with density of states, 2 runs (12 atoms, 200 k-points, 1,260-point k-mesh for the density of states): 43 to 44 s each on 16 vCPUs (AMD EPYC).", "Of these, the runs added for the analysis of the shells (methods run: r²SCAN) used 11 vCPU-minutes.", "Of these, the runs added for the analysis of the Fermi level (methods run: r²SCAN) used 12 vCPU-minutes.", "A calculation may also rest on runs that weren't added for it."]}}